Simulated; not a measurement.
{"formula": "Cr3C", "space_group": "Pnma", "property": "vacancy", "of": {"defect": "Cr vacancy", "site": ["Cr", "8d", 0.1764, 0.0571, 0.6594], "charge": 0}, "method": {"name": "r²SCAN supercell, relaxed in a fixed cell", "program": "dft", "known_error": "In 25 pure metals the vacancy's energy was 0.3 eV from the measured one on average and up to 1.1 eV off; no alloy or metallic compound was checked, and of magnetic compounds only two oxides, whose O vacancies were 0.3 and 0.9 eV too high."}, "notes": ["Those differ slightly, which adds to the error of any difference between the runs, and can by itself fail a check.", "It is in a ferrimagnetic supercell of 96 atoms that repeats every 9.5 Å.", "An element's sites are numbered in the order in which the structure lists them.", "The remaining notes are on the crystal's structure and ground state.", "r²SCAN puts the magnetic metals Cr, Fe and Co too low in energy beside many of their compounds, so one that has been made can seem unstable, most of all where that element is among its competing phases.", "r²SCAN can give a metal moments that are too large, or that the real one lacks, and can choose the wrong order."], "caution": "Some of these results are doubtful; see the notes after them.", "values": {"formation_energy_with_its_atom_put_in_its_element_eV": 1.71, "the_same_with_no_atom_moved_eV": 2.07, "element_as": "antiferromagnetic bcc Cr (space group Im-3m)", "change_of_net_moment_muB": 1.3}, "structure": {"cell": {"a": 5.195, "b": 6.581, "c": 4.56}, "sites": [["Cr", "4c", 0.0272, 0.25, 0.1538], ["Cr", "8d", 0.1764, 0.0571, 0.6594], ["C", "4c", 0.3744, 0.25, 0.9326]], "relaxed_in": "r²SCAN", "starting_structure": "a calculated one from the Materials Project"}, "ground_state": {"method": "r²SCAN", "program": "dft", "energy_above_hull_meV_per_atom": 113, "magnetic_order": "ferrimagnetic"}, "notes_on_the_results": {"notes": ["Of the sites that DFT relaxed, the cheapest is Cr2.", "Relaxing moves the nearest atoms: 3 C by 0.08 Å outwards on average; 2 Cr by 0.08 Å inwards on average.", "A learned potential (PET-OMat) gave DFT its first guesses, and found no other low minimum by pushing the atoms around this vacancy. Also relaxed: Cr1, 0.24 eV higher (its largest move is C's 0.08 Å). That comparison is only on the relaxation's coarser k-points.", "The crystal lies above a mixture that has elemental Cr, so Cr's chemical potential in it may be above the element's, which would raise the energy by as much."]}, "run_times": {"this_property": ["The learned potential PET-OMat, relaxations of a supercell with a vacancy (95 atoms, 2 defect positions): 33 s on 16 vCPUs (Intel Xeon).", "r²SCAN relaxation in a fixed cell, 2 runs (18 k-points, spin-polarised): 7.1 min (95 atoms, 6 steps) and 7.2 min (96 atoms, 5 steps) on 16 vCPUs (AMD EPYC).", "r²SCAN relaxation in a fixed cell (95 atoms, 18 k-points, spin-polarised, 9 steps): 2.2 h on 16 vCPUs (AMD EPYC).", "r²SCAN single point, 2 runs (spin-polarised): 3.1 min (16 atoms, 1,050 k-points) and 3.6 min (95 atoms, 18 k-points) on 16 vCPUs (AMD EPYC).", "r²SCAN single point (16 atoms, 108 k-points, spin-polarised): 31 s on 4 vCPUs (AMD EPYC).", "r²SCAN single point (95 atoms, 175 k-points, spin-polarised): 30 min on 32 vCPUs (Intel Xeon).", "r²SCAN single point (95 atoms, 18 k-points, spin-polarised): 38 min on 16 vCPUs (AMD EPYC).", "Together these used 66 vCPU-hours.", "Its runs, timed or not, include those on the perfect crystal, but not any shared ones behind its element's energy."]}}